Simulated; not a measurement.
{"formula": "CaRu2", "space_group": "Cmcm", "property": "relaxed structure and formation energy", "method": {"name": "r²SCAN", "program": "dft", "known_error": "On alloys and other crystals with few anions or none in our tests, it missed measured formation enthalpies by 0.05 eV per atom and volumes by 1.5% on average. Its competing phases and elements may have used any of our builds. Put on one zero, their energies agreed within 0.13 meV per atom in nine of ten, but about one magnetic run in fifty ended in another state."}, "notes": ["A learned potential took the relaxation's first steps, and DFT finished it. No distortion of lower symmetry was looked for, except any that an order of spins or orbitals brings, so the crystal may be unstable against one.", "The hull is built from a list of measured and predicted phases of these elements, in the same method. Most of those were relaxed by a learned potential and then loosely by DFT, which in a few left the potential's cell as it was.", "In our tests the cohesive energies of 22 transition metals missed by 0.4 eV per atom on average, and a compound carries its elements' errors in proportion.", "The states at the Fermi level are averaged over about 0.1 eV.", "A label such as Ru1 counts that element's sites, in the structure's order.", "The formation energy is relative to fcc Ca and hcp Ru."], "caution": "Some of these results are doubtful; see the notes after them.", "structure": {"cell": {"a": 5.334, "b": 9.04, "c": 8.765}, "sites": [["Ca", "8f", 0, 0.3375, 0.066], ["Ru", "4a", 0, 0, 0], ["Ru", "4c", 0, 0.8111, 0.25], ["Ru", "8g", 0.2388, 0.0871, 0.25]], "relaxed_in": "r²SCAN", "before_relaxation": {"source": "a calculated one from the Alexandria database", "space_group": "P6_3/mmc", "cell": {"a": 5.288, "c": 8.877}, "sites": [["Ca", "4f", "1/3", "2/3", 0.066], ["Ru", "2a", 0, 0, 0], ["Ru", "6h", 0.8292, 0.6584, 0.25]]}}, "values": {"formation_energy_eV_per_atom": 0.068, "energy_above_hull_meV_per_atom": 68, "cohesive_energy_eV_per_atom": 4.82, "band_gap_eV": 0.0, "states_at_fermi_level_per_eV_per_atom": 1.03, "unenhanced_sommerfeld_coefficient_mJ_per_K2_per_mol_of_atoms": 2.43, "density_g_per_cm3": 7.61, "volume_Å3_per_atom": 17.61, "magnetic_order": "none", "kind_of_order_is_decided_in_this_method": false, "list_of_orders": [{"order": "parallel spins (0.5 μB on Ru)", "energy_meV_per_magnetic_atom": 0}, {"order": "spins opposed in none of the Ru–Ru pairs at 4.56 Å and all at 4.65 Å (0.4 μB on only 3/4 of the Ru)", "energy_meV_per_magnetic_atom": 5.0}, {"order": "parallel spins (0.4 μB on only 5/8 of the Ru)", "energy_meV_per_magnetic_atom": 5.7}, {"order": "spins opposed in 3/5 of the Ru–Ru pairs at 4.56 Å and none at 4.65 Å (0.2 μB on only 3/4 of the Ru)", "energy_meV_per_magnetic_atom": 6.6}], "dimensions_of_bonding": 3, "is_polar": false, "nearest_neighbours_Å": {"Ru–Ru": 2.46, "Ca–Ru": 3.06}, "neighbours": {"Ca": "12 Ru at 3.06 to 3.17 Å and 4 Ca (1 at 3.16, 1 at 3.23 and 2 at 3.31 Å)", "Ru1": "6 Ru (4 at 2.65 and 2 at 2.78 Å) and 6 Ca (4 at 3.10 and 2 at 3.11 Å) [icosahedron]", "Ru2": "6 Ru (2 at 2.46, 2 at 2.78 and 2 at 2.80 Å, the nearest two 69° apart) and 6 Ca (2 at 3.08 and 4 at 3.13 Å) [icosahedron]", "Ru3": "6 Ru at 2.46 to 2.80 Å and 6 Ca (2 at 3.06, 2 at 3.10 and 2 at 3.17 Å) [icosahedron]"}, "lowest_mixture_of_other_formulas": [{"formula": "Ru", "share_of_atoms": 0.667}, {"formula": "Ca", "share_of_atoms": 0.333}], "energy_above_that_mixture_meV_per_atom": 68}, "notes_on_the_results": {"notes": ["The crystal's relaxation began in space group P6_3/mmc with 12 atoms in the primitive cell, and didn't keep that symmetry.", "Another structure of this formula, one built by analogy with a form of YbRu₂, in space group P6_3/mmc, lies 1 meV per atom above the crystal, which counts as a tie, and has nearly the same volume.", "The magnetic order is undecided, since the lowest states are too close to rank with confidence. One of them has a net moment of 0.9 μB per formula unit, and the values are for another.", "This is the lowest state found from 27 collinear starts. The list's distances and energies, per Ru, are from rougher runs with fewer k-points, on the structure relaxed from parallel spins. With the two compared states relaxed and with the full k-points, this state lies 0.6 meV per Ru below parallel spins. The list leaves out the state without moments, which lies at +8.9."]}, "run_times": {"relaxation_and_ground_state": ["The learned potential PET-MAD, first guess at the structure, which DFT may not use (12 atoms): 25 s on 4 vCPUs (Intel Xeon).", "r²SCAN single point, 15 runs (12 atoms): from 13 s (196 k-points, light settings) to 83 s (196 k-points, spin-polarised, light settings) on 4 vCPUs (Intel Xeon), summing to 11 min.", "r²SCAN single point, 18 runs: from 14 s (12 atoms, 500 k-points) to 3.8 min (24 atoms, 300 k-points, spin-polarised) on 16 vCPUs (Intel Xeon), summing to 15 min.", "r²SCAN relaxation, 7 runs (spin-polarised): from 20 s (12 atoms, 245 k-points, 4 steps) to 3.6 min (24 atoms, 90 k-points, 10 steps) on 16 vCPUs (Intel Xeon), summing to 9.3 min.", "r²SCAN single point, 3 runs (12 atoms, 196 k-points, spin-polarised, light settings): 2.3 to 8.3 min each on 4 vCPUs (Intel Xeon), summing to 14 min.", "r²SCAN single point with band energies (12 atoms, 240 k-points, bands at 193 k-points): 15 s on 16 vCPUs (Intel Xeon).", "Together these used 8.1 vCPU-hours."]}}